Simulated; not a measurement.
{"formula": "Sc5TiRu6", "space_group": "Cmmm", "property": "relaxed structure and formation energy", "method": {"name": "r²SCAN", "program": "our DFT code", "known_error": "On alloys and other crystals with few anions or none in our tests, it missed measured formation enthalpies by 0.05 eV per atom and volumes by 1.5% on average. Its competing phases and elements may have used any of our builds. Put on one zero, their energies agreed within 0.13 meV per atom in nine of ten, but about one magnetic run in fifty ended in another state."}, "notes": ["A learned potential took the relaxation's first steps, and DFT finished it. No distortion of lower symmetry was looked for, except any that an order of spins or orbitals brings, so the crystal may be unstable against one.", "The hull is built from a list of measured and predicted phases of these elements, in the same method. Most of those were relaxed by a learned potential and then loosely by DFT, which in a few left the potential's cell as it was.", "In our tests the cohesive energies of 22 transition metals missed by 0.4 eV per atom on average, and a compound carries its elements' errors in proportion.", "The states at the Fermi level are averaged over about 0.1 eV.", "A label such as Sc1 counts that element's sites, in the structure's order.", "The formation energy is relative to hcp Sc (ferromagnetic in r²SCAN, unlike the real metal; the moments lower that metal by about 40 meV per Sc atom), ω-Ti (lower in r²SCAN than its usual form) and hcp Ru."], "values": {"formation_energy_eV_per_atom": -0.607, "energy_above_hull_meV_per_atom": 7, "cohesive_energy_eV_per_atom": 5.82, "band_gap_eV": 0.0, "states_at_fermi_level_per_eV_per_atom": 0.71, "unenhanced_sommerfeld_coefficient_mJ_per_K2_per_mol_of_atoms": 1.68, "density_g_per_cm3": 7.64, "volume_Å3_per_atom": 15.93, "magnetic_order": "none", "dimensions_of_bonding": 3, "is_polar": false, "nearest_neighbours_Å": {"Ti–Ru": 2.68, "Sc–Ru": 2.71}, "neighbours": {"Sc1": "8 Ru (4 at 2.72 and 4 at 2.78 Å), 4 Sc at 3.17 Å and 2 Ti at 3.17 Å", "Sc2": "8 Ru (4 at 2.76, 2 at 2.78 and 2 at 2.81 Å) and 6 Sc at 3.17 Å", "Sc3": "8 Ru (2 at 2.71, 4 at 2.73 and 2 at 2.78 Å), 2 Ti at 3.16 Å and 4 Sc (2 at 3.17 and 2 at 3.18 Å)", "Ti": "8 Ru (4 at 2.68 and 4 at 2.71 Å) and 6 Sc (4 at 3.16 and 2 at 3.17 Å)", "Ru1": "6 Sc (2 at 2.71 and 4 at 2.78 Å), 2 Ti at 2.71 Å and 5 Ru (1 at 3.06 and 4 at 3.13 Å)", "Ru2": "1 Ti at 2.68 Å, 7 Sc at 2.72 to 2.81 Å and 6 Ru at 3.11 to 3.25 Å"}, "lowest_mixture_of_other_formulas": [{"formula": "ScRu", "space_group": "Pm-3m", "share_of_atoms": 0.667, "formation_energy_eV_per_atom": -0.559, "structure_is_from": "the Materials Project"}, {"formula": "ScTiRu2", "space_group": "P4/mmm", "share_of_atoms": 0.333, "formation_energy_eV_per_atom": -0.725, "structure_is_from": "OQMD"}], "energy_above_that_mixture_meV_per_atom": 7}, "structure": {"cell": {"a": 4.482, "b": 13.439, "c": 6.348}, "sites": [["Sc", "2a", 0, 0, 0], ["Sc", "4i", 0, 0.3335, 0], ["Sc", "4j", 0, 0.3337, 0.5], ["Ti", "2d", 0, 0, 0.5], ["Ru", "4l", 0, 0.5, 0.2591], ["Ru", "8n", 0, 0.1625, 0.2549]], "relaxed_in": "r²SCAN", "before_relaxation": {"source": "a calculated one from the Alexandria database", "space_group": "Cmmm", "cell": {"a": 4.506, "b": 13.477, "c": 6.4}, "sites": [["Sc", "2a", 0, 0, 0], ["Sc", "4i", 0, 0.3336, 0], ["Sc", "4j", 0, 0.3335, 0.5], ["Ti", "2d", 0, 0, 0.5], ["Ru", "4l", 0, 0.5, 0.2594], ["Ru", "8n", 0, 0.1625, 0.2547]]}}, "repeats": [{"of": "relaxation and ground state", "report": ["VASP relaxed Sc₅TiRu₆ again in r²SCAN, from our DFT code's structure but with its own starting spins, with VASP's own PAW files and energies of the elements. Our DFT code's values are in brackets.", "It has space group Cmmm, with a = 4.484 Å (4.482 Å), b = 13.448 Å (13.439 Å), c = 6.338 Å (6.348 Å), and no atom shifted by more than 0.003 Å within the cell.", "Formation energy: −0.609 eV per atom (−0.607).", "Volume: 15.92 Å³ per atom (15.93).", "Gap: 0.00 eV (0.00)."], "run_times": {"this_calculation": ["The learned potential PET-OMat, finite-difference Hessian to precondition DFT's relaxation, 2 runs (12 atoms): 9 to 13 s each on 4 vCPUs (Intel Xeon)."]}}], "notes_on_the_results": {"notes": ["Another structure of this formula, one built by analogy with a form of Sc₅HfRu₆, in space group Immm, lies 1 meV per atom below the crystal, which counts as a tie, and has nearly the same volume.", "No lower state came from starting with parallel or opposed spins."]}, "run_times": {"relaxation_and_ground_state": ["The learned potential PET-MAD, first guess at the structure, which DFT may not use (12 atoms): 10 s on 4 vCPUs (Intel Xeon).", "Our DFT code, r²SCAN single point, 12 runs (12 atoms): from 13 s (162 k-points, light settings) to 27 s (162 k-points, spin-polarised, light settings) on 4 vCPUs (AMD EPYC), summing to 4.5 min.", "Our DFT code, r²SCAN single point, 2 runs (12 atoms): 11 s (480 k-points) and 15 s (162 k-points, spin-polarised, light settings) on 16 vCPUs (AMD EPYC).", "Our DFT code, r²SCAN relaxation (12 atoms, 192 k-points, 5 steps): 13 s on 16 vCPUs (AMD EPYC).", "Our DFT code, r²SCAN single point with band energies (12 atoms, 216 k-points, bands at 214 k-points): 14 s on 16 vCPUs (AMD EPYC).", "Together these used 33 vCPU-minutes."]}}